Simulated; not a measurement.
{"formula": "YScCu2", "space_group": "P4/mmm", "property": "electric field gradients and quadrupole couplings", "method": {"name": "r²SCAN", "program": "dft", "known_error": "In our tests on 74 crystals, 83 quadrupole couplings of various elements lay typically 10% from the measured ones, and within 25% four times in five, though small ones can be far off."}, "notes": ["The gradients are for atoms at rest. Vzz is the tensor's principal value of largest size. A coupling is the size of eQVzz/h, for the isotope's tabulated quadrupole moment Q (Stone, IAEA, INDC(NDS)-0833, 2021)."], "caution": "Some of these results are doubtful; see the notes after them.", "structure": {"cell": {"a": 4.74, "c": 3.359}, "sites": [["Y", "1a", 0, 0, 0], ["Sc", "1c", 0.5, 0.5, 0], ["Cu", "2e", 0, 0.5, 0.5]], "relaxed_in": "r²SCAN", "starting_structure": "a calculated one from the Alexandria database"}, "values": {"sites": {"Y": {"Vzz_1e21_V_per_m2": 2.38, "asymmetry": 0.0}, "Sc": {"Vzz_1e21_V_per_m2": -0.77, "asymmetry": 0.0, "isotope": "45Sc", "quadrupole_coupling_size_MHz": 4.1, "highest_NQR_line_MHz": 0.879}, "Cu": {"Vzz_1e21_V_per_m2": -1.88, "asymmetry": 0.94, "Vzz_axis": "at right angles to c", "isotope": "63Cu", "quadrupole_coupling_size_MHz": 10.0, "highest_NQR_line_MHz": 5.69}}}, "ground_state": {"method": "r²SCAN", "program": "dft", "energy_above_hull_meV_per_atom": 43, "magnetic_order": "none"}, "notes_on_the_results": {"notes": ["By Löwdin's projections, Cu's d orbitals hold 9.70 electrons, and dxy + dx²−y² − (dxz + dyz)/2 − dz² is −0.01, with z along the axis of Vzz. These counts move charge from anions to cations, so they compare only between sites with like neighbours, and to about 0.03 electron. A positive imbalance makes Vzz more positive, but uneven p orbitals, which aren't counted, often outweigh it.", "At Y and Sc, a coarser mesh of k-points may change the gradient by up to a quarter, or by 0.04 × 10²¹ V/m² where it is small.", "Where the asymmetry is near 1, Vzz's sign and axis say little.", "The remaining notes are on the crystal's structure and ground state.", "Another structure of this formula, one from Alexandria in space group P4/mmm too but with its atoms arranged differently, lies 24 meV per atom below the crystal."]}, "run_times": {"this_property": ["r²SCAN single point with electric field gradients (4 atoms, 13,294 k-points): 14 s on 16 vCPUs (Intel Xeon).", "r²SCAN single point with electric field gradients (4 atoms, 4,896 k-points): 37 s on 4 vCPUs (Intel Xeon).", "r²SCAN single point (4 atoms, 2,816 k-points): 27 s on 4 vCPUs (Intel Xeon).", "Together these used 8.0 vCPU-minutes."]}}